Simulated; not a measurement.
{"formula": "Na2AgNdI6", "space_group": "R3", "property": "effective masses", "method": {"name": "r²SCAN+rVV10 without spin–orbit coupling or phonons, as the bare bands' conductivity masses, averaged over each edge's carriers at 300 K", "program": "Our DFT code and BoltzTraP2 26.3.1", "known_error": "We have no test with 4f electrons in the core, and in our tests against HSE06 with spin–orbit coupling, r²SCAN's mean masses were 8% off for the electrons of 12 semiconductors and 13% off for the holes of nine, which were mostly too light."}, "notes": ["A carrier's mass is the harmonic mean over directions.", "The distance to the next band is the least at one k-point, among the states within 0.1 eV of the edge.", "Spin–orbit coupling on its heavy atoms can change the masses markedly.", "Real 4f levels, which are left out, can lie within the gap, and then take the place of a band edge.", "Spin–orbit coupling splits a degenerate valence top, and can make the holes' density-of-states mass lighter.", "Coordinates of k are in the reciprocal axes of the conventional cell.", "The remaining notes are on the crystal's structure and ground state.", "Nd is calculated as trivalent, with its 4f electrons held in the core, so their moment and levels are left out. Its PAW file is pslibrary's, regenerated with an added f projector that was set by agreement with VASP.", "r²SCAN+rVV10 puts Cu's and Ag's filled d levels too high, so such a compound's gap is typically 1 to 2 eV too narrow, and can close.", "With spin–orbit coupling a gap in r²SCAN+rVV10 is usually too narrow, so it needn't be nearer the real one than the gap without.", "The ground state's values with spin–orbit coupling are our DFT code's without it, plus the changes that VASP finds in r²SCAN, since our DFT code can't add it with our PAW files that hold 4f electrons in the core."], "caution": "The crystal's structure or ground state is in some doubt; see the notes after the results.", "values": {"electron_mass_mₑ": 1.8, "electron_masses_by_direction_mₑ": {"in the ab plane": 1.3, "along c": 6.5}, "electron_density_of_states_mass_mₑ": 4.4, "effective_density_of_conduction_states_at_300_K_per_cm3": 2.3e+20, "conduction_bottom_at": "zone-boundary point k = (0, 0.5, 1)", "distance_to_the_next_conduction_band_eV": 0.16, "hole_mass_mₑ": 1.4, "hole_masses_by_direction_mₑ": {"in the ab plane": 0.98, "along c": 9.3}, "hole_density_of_states_mass_mₑ": 3.0, "effective_density_of_valence_states_at_300_K_per_cm3": 1.3e+20, "valence_top_at": "Γ", "distance_to_the_next_valence_band_eV": 0.0}, "structure": {"cell": {"a": 7.839, "c": 21.619}, "sites": [["Na", "3a", 0, 0, 0], ["Na", "3a", 0, 0, 0.4862], ["Ag", "3a", 0, 0, 0.2249], ["Nd", "3a", 0, 0, 0.8068], ["I", "9b", 0.0078, 0.3504, 0.0669], ["I", "9b", 0.0253, 0.6782, 0.5689]], "relaxed_in": "r²SCAN+rVV10", "starting_structure": "a calculated one from the Alexandria database"}, "ground_state": {"method": "r²SCAN+rVV10", "program": "our DFT code", "energy_above_hull_meV_per_atom": 46, "magnetic_order_without_4f_moments": "none"}, "notes_on_the_results": {"notes": ["Two bands meet at the valence top, to within 5 meV.", "The remaining notes are on the crystal's structure and ground state.", "The ground state's band edges weren't searched for again with spin–orbit coupling, so its gap with that may be too wide."]}, "run_times": {"this_property": ["Our DFT code, r²SCAN+rVV10 single point with band energies, 2 runs (10 atoms, 3×3×3 k-mesh): 6 s (bands at 1 k-point) and 12 s (bands at 30 k-points) on 4 vCPUs (AMD EPYC).", "Our DFT code, r²SCAN+rVV10 single point with band energies, 4 runs (10 atoms, 3×3×3 k-mesh): from 25 s (bands at 222 k-points) to 73 s (bands at 320 k-points) on 16 vCPUs (Intel Xeon), summing to 2.8 min.", "BoltzTraP2, band interpolation and Boltzmann transport (10 atoms, 8 bands, 467 irreducible k-points): 5 s on 4 vCPUs (AMD EPYC).", "Together these used 46 vCPU-minutes."]}}